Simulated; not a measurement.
{"material": "amorphous B₆₀H₁₈C₁₄N₈ at 1.770 g/cm³", "family": "covalent amorphous films", "design": {"base": "B", "second": "H", "second_percent": 18, "third": "N", "third_percent": 8, "fourth": "C", "fourth_percent": 14, "packing": 70}, "nominal_atomic_percent": {"B": 60.0, "C": 14.0, "H": 18.0, "N": 8.0}, "method": "One cell of this glass, which learned potentials quenched from the melt and DFT then relaxed. One cell's values scatter about the glass's. Springs hindered gas molecules from forming while it was hot, and where there is Si they also hinder any O from bonding to C or H. The density is an input. So fast a quench leaves far more dangling bonds than a real film has, and the composition may really crystallise or unmix. VASP then calculated the cells in r²SCAN+rVV10 at one k-point, without spin. A cell counts as relaxed if no force is over 0.15 eV/Å. A learned potential proposes how the ions follow a strain or a field, and directions in which it slides are pinned. That can leave one cell's modulus a fifth too high. The moduli are Voigt's averages, an upper bound. Neighbours are counted within 0.4 Å of the sum of their covalent radii but not across four-membered rings, and their means are over the atoms other than hydrogen. The mean bond length averages each kind of bond's median, and leaves out bonds to hydrogen. The formation energy is from the elements' crystals and molecules, whose runs had their own cutoff and k-meshes, with no correction. The electrons' responses are plain r²SCAN's. The spectrum is of independent electrons on a finer mesh, with the empty bands raised by HSE06's shift. The index is at 633 nm, from ε∞ in a finite field, with that spectrum's dispersion. A defect's absorption can pull a cell's index below √ε∞.", "check_against_measurements": {"summary": "Against measurements on deposited films, at their measured densities, this method's mean error, and its root-mean-square error in a change, were: Young's modulus 15% high and 31% (9 cases, and 4 with no value); index 31% high and 76% (10 cases, and 7 with no value); dielectric constant κ 4% low and 23% (13 cases, and 1 with no value). Over amorphous materials of all sorts, they were 1% high and 2% for 50 bond lengths, and 1% high and 13% for 53 coordination numbers. The index did no better than predicting no change. No formation energy or thermal conductivity was compared.", "properties": {"Young's modulus": {"bar": "missed, with an error in a change of 31%, against a bar of 22% and 143% for predicting no change", "least_change_taken_as_resolved": "37%"}, "dielectric constant κ": {"bar": "missed, with an error in a change of 23%, against a bar of 15% and 40% for predicting no change", "least_change_taken_as_resolved": "27%"}, "mean bond length": {"bar": "missed, with an error in a change of 2.7% among films, against a bar of 2% and 22% for predicting no change", "least_change_taken_as_resolved": "4%"}, "mean coordination number": {"bar": "missed, with an error in a change of 13% (15% among films), against a bar of 10% and 69% for predicting no change", "least_change_taken_as_resolved": "17%"}}, "failed": {"refractive index": "an error in a change of 76%, against a bar of 3.5% and 18% for predicting no change"}}, "atoms_in_the_cell": {"B": 70, "C": 16, "H": 21, "N": 9}, "density_g_per_cm3": 1.77, "youngs_modulus_gpa": 131.661, "mean_coordination": 4.716, "mean_bond_length_angstrom": 1.702, "formation_energy_ev_per_atom": 0.031, "pressure_gpa": -0.439, "bulk_modulus_gpa": 89.799, "shear_modulus_gpa": 52.428, "electronic_dielectric_constant": 6.465, "hse06_gap_between_levels_at_gamma_ev": 1.318, "failures": [], "structure_from_the_learned_potential": {"cubic_cell_side_angstrom": 10.094, "positions_angstrom": {"B": [[1.127, 0.66, 5.463], [4.84, 4.448, 2.159], [6.381, 7.664, 2.676], [6.399, 2.106, 4.72], [3.795, 8.58, 4.855], [8.765, 1.52, 8.997], [2.296, 7.75, 9.4], [8.476, 8.327, 1.357], [7.802, 0.46, 3.464], [4.748, 6.962, 2.59], [3.597, 6.116, 0.728], [5.184, 7.647, 5.407], [0.85, 10.051, 2.55], [4.044, 6.915, 4.269], [9.428, 0.782, 2.869], [2.046, 0.425, 3.938], [6.5, 5.037, 4.089], [9.073, 3.407, 9.09], [9.338, 0.413, 4.731], [0.573, 1.34, 3.897], [10.063, 9.173, 9.254], [0.884, 7.916, 4.665], [7.392, 2.033, 9.717], [8.407, 7.853, 6.377], [4.474, 9.613, 3.492], [10.024, 7.697, 8.207], [5.137, 2.052, 5.943], [0.106, 5.862, 6.156], [5.674, 0.997, 7.307], [7.236, 0.276, 6.865], [9.14, 9.214, 2.708], [2.689, 3.197, 1.246], [5.716, 6.639, 4.02], [2.077, 9.181, 5.101], [9.359, 8.549, 4.444], [4.998, 8.663, 2.093], [4.345, 2.289, 2.958], [8.441, 6.884, 8.256], [1.925, 8.743, 3.371], [7.131, 1.684, 7.985], [8.602, 5.377, 0.189], [7.522, 6.369, 4.338], [7.48, 3.32, 7.029], [9.916, 2.276, 8.078], [7.741, 1.019, 5.226], [9.572, 9.371, 7.385], [5.764, 2.78, 7.343], [5.451, 9.338, 4.901], [7.671, 4.326, 2.17], [0.271, 9.25, 5.758], [6.629, 8.097, 4.405], [8.408, 1.842, 2.127], [1.785, 2.46, 9.73], [9.233, 3.657, 7.332], [9.93, 3.493, 1.202], [6.779, 3.268, 8.75], [6.627, 1.36, 2.393], [7.949, 4.374, 8.225], [3.542, 8.182, 3.118], [7.923, 2.755, 5.416], [1.225, 1.352, 7.037], [6.221, 9.39, 3.241], [0.339, 8.384, 3.107], [6.334, 3.441, 5.788], [6.066, 0.573, 5.662], [8.177, 0.505, 0.277], [8.435, 8.54, 8.698], [3.565, 0.905, 3.431], [4.242, 3.214, 9.249], [0.035, 0.635, 8.434]], "C": [[1.296, 1.723, 8.451], [6.237, 3.996, 2.847], [3.274, 8.867, 8.872], [0.854, 5.55, 3.668], [7.756, 5.734, 8.967], [0.314, 4.403, 6.607], [1.518, 4.73, 7.554], [5.908, 2.489, 3.242], [7.199, 1.362, 1.011], [8.654, 9.147, 0.048], [7.603, 7.087, 1.817], [8.083, 7.667, 4.862], [0.971, 6.373, 4.953], [7.951, 9.071, 7.283], [9.41, 6.823, 7.064], [7.966, 5.79, 1.545]], "H": [[5.924, 4.58, 5.322], [0.693, 3.777, 5.8], [3.435, 5.936, 4.509], [3.987, 2.168, 5.639], [1.264, 0.137, 1.443], [1.97, 6.177, 5.349], [2.302, 3.979, 7.438], [5.412, 7.225, 6.502], [3.114, 9.814, 9.393], [6.743, 5.986, 9.283], [3.087, 9.066, 7.812], [1.23, 4.801, 8.602], [1.999, 5.686, 7.324], [9.97, 5.696, 3.197], [4.862, 0.488, 8.003], [8.689, 3.37, 4.766], [0.967, 4.48, 3.841], [4.929, 9.018, 0.965], [0.657, 2.514, 3.742], [4.322, 8.598, 8.979], [1.609, 5.853, 2.937]], "N": [[0.875, 7.974, 9.227], [8.752, 3.312, 2.096], [3.149, 2.932, 9.938], [4.502, 5.769, 1.691], [9.544, 4.308, 0.068], [5.303, 3.542, 8.559], [3.791, 3.408, 2.199], [1.247, 2.915, 0.981], [2.764, 6.571, 9.986]]}}, "structure_relaxed_by_dft": {"cubic_cell_side_angstrom": 10.094, "positions_angstrom": {"B": [[1.263, 0.641, 5.356], [4.854, 4.411, 2.095], [6.383, 7.588, 2.718], [6.383, 2.073, 4.716], [3.815, 8.558, 4.825], [8.743, 1.576, 9.013], [2.233, 7.736, 9.518], [8.361, 8.354, 1.38], [7.771, 0.379, 3.363], [4.752, 6.898, 2.588], [3.6, 6.09, 0.686], [5.179, 7.604, 5.404], [0.849, 10.03, 2.491], [4.04, 6.879, 4.245], [9.42, 0.781, 2.785], [2.056, 0.397, 3.811], [6.517, 5.007, 4.095], [9.036, 3.485, 9.101], [9.243, 0.327, 4.636], [0.562, 1.318, 3.825], [0.055, 9.264, 9.616], [0.913, 7.936, 4.625], [7.334, 2.123, 9.724], [8.319, 7.758, 6.468], [4.515, 9.593, 3.454], [9.973, 7.713, 8.54], [5.163, 2.021, 5.97], [0.179, 6.007, 6.213], [5.775, 0.984, 7.329], [7.254, 0.214, 6.815], [9.057, 9.228, 2.767], [2.711, 3.085, 1.135], [5.717, 6.563, 4.036], [2.134, 9.149, 5.016], [9.341, 8.518, 4.448], [5.044, 8.59, 2.096], [4.349, 2.272, 2.893], [8.414, 7.031, 8.285], [1.924, 8.71, 3.261], [7.226, 1.757, 8.006], [8.632, 5.459, 0.175], [7.619, 6.219, 4.436], [7.464, 3.408, 7.02], [9.815, 2.312, 8.029], [7.72, 0.973, 5.222], [9.635, 8.773, 7.104], [5.79, 2.82, 7.311], [5.462, 9.282, 4.89], [7.664, 4.334, 2.175], [0.313, 9.308, 5.698], [6.641, 8.019, 4.447], [8.421, 1.867, 2.064], [1.734, 2.462, 9.583], [9.19, 3.778, 7.374], [9.949, 3.517, 1.16], [6.713, 3.37, 8.716], [6.643, 1.433, 2.382], [7.88, 4.492, 8.233], [3.558, 8.146, 3.076], [7.906, 2.728, 5.416], [1.479, 1.345, 6.852], [6.259, 9.289, 3.266], [0.319, 8.412, 3.116], [6.325, 3.447, 5.756], [6.04, 0.531, 5.654], [8.252, 0.653, 0.336], [8.551, 8.724, 8.762], [3.589, 0.879, 3.339], [4.21, 3.121, 9.133], [0.145, 0.669, 8.859]], "C": [[1.205, 1.73, 8.259], [6.222, 3.983, 2.814], [3.143, 8.891, 8.952], [0.846, 5.54, 3.71], [7.75, 5.862, 8.974], [0.285, 4.538, 6.658], [1.566, 4.744, 7.546], [5.88, 2.489, 3.259], [7.141, 1.466, 0.992], [8.638, 9.264, 0.163], [7.587, 7.08, 1.818], [8.104, 7.57, 4.936], [0.987, 6.417, 4.962], [7.947, 8.985, 7.334], [9.607, 7.068, 7.162], [7.988, 5.786, 1.533]], "H": [[5.855, 4.564, 5.301], [0.583, 3.913, 5.806], [3.403, 5.913, 4.505], [3.99, 2.164, 5.78], [1.164, 0.111, 1.35], [1.993, 6.232, 5.367], [2.355, 4.044, 7.257], [5.334, 7.196, 6.52], [3.071, 9.797, 9.569], [6.743, 6.108, 9.326], [2.808, 9.176, 7.943], [1.357, 4.673, 8.615], [2.02, 5.737, 7.43], [9.991, 5.747, 3.198], [5.007, 0.484, 8.092], [8.73, 3.318, 4.804], [0.867, 4.468, 3.926], [5.003, 8.934, 0.956], [0.669, 2.494, 3.671], [4.194, 8.61, 8.882], [1.655, 5.754, 3.0]], "N": [[0.793, 7.965, 9.61], [8.778, 3.327, 2.061], [3.143, 2.745, 9.81], [4.508, 5.732, 1.647], [9.567, 4.355, 0.029], [5.246, 3.597, 8.473], [3.822, 3.344, 2.051], [1.245, 2.886, 0.854], [2.765, 6.488, 9.903]]}}, "run_times": ["melt and quenches on learned NEPs in LAMMPS, and an anneal on PET-MAD-S 1.6, 6 runs (111 to 116 atoms): 6,182 to 8,111 s each on 4 vCPUs (AMD EPYC).", "r²SCAN+rVV10 relaxation in VASP, 6 runs (111 to 116 atoms): 539 to 1,444 s each on 16 vCPUs (AMD EPYC, Intel Xeon).", "r²SCAN response to a field in VASP, 3 runs (112 to 116 atoms): 675 to 1,820 s each on 16 vCPUs (AMD EPYC, Intel Xeon).", "a step, with no result: 3,160 s on 16 vCPUs (Intel Xeon).", "r²SCAN+rVV10 elastic constants in VASP, with no result: 527 s on 16 vCPUs (AMD EPYC).", "HSE06 levels in VASP, 4 runs (112 to 116 atoms): 68 to 119 s each on 16 vCPUs (AMD EPYC).", "r²SCAN optical spectrum in VASP, 4 runs (112 to 116 atoms): 201 to 490 s each on 16 vCPUs (AMD EPYC, Intel Xeon).", "r²SCAN+rVV10 force constants in VASP, 2 runs (112 to 116 atoms): 443 to 798 s each on 16 vCPUs (AMD EPYC).", "r²SCAN+rVV10 elastic constants in VASP, 5 runs (111 to 116 atoms): 936 to 1,240 s each on 16 vCPUs (AMD EPYC, Intel Xeon).", "r²SCAN response to a field in VASP, with no result: 87 s on 16 vCPUs (AMD EPYC)."]}